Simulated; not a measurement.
{"formula": "ScNbSb", "space_group": "I4/mmm", "property": "relaxed structure and formation energy", "method": {"name": "r²SCAN", "program": "dft", "known_error": "On compounds other than oxides and halides in our tests, it missed measured formation enthalpies by 0.06 eV per atom and volumes by 1.6% on average. Its competing phases and elements may have used any of our builds. Put on one zero, their energies agreed within 0.13 meV per atom in nine of ten, but about one magnetic run in fifty ended in another state."}, "notes": ["A learned potential took the relaxation's first steps, and DFT finished it. No distortion of lower symmetry was looked for, except any that an order of spins or orbitals brings, so the crystal may be unstable against one.", "The values with spin–orbit coupling rest on a further run, with no atom moved. All the others leave it out.", "The hull is built from a list of measured and predicted phases of these elements, in the same method. Most of those were relaxed by a learned potential and then loosely by DFT, which in a few left the potential's cell as it was.", "In our tests the cohesive energies of 22 transition metals missed by 0.4 eV per atom on average, and a compound carries its elements' errors in proportion.", "The states at the Fermi level are averaged over about 0.1 eV.", "Our list of phases has no other structure of this formula, so none was compared."], "values": {"formation_energy_eV_per_atom": -0.713, "energy_above_hull_meV_per_atom": 34, "cohesive_energy_eV_per_atom": 5.05, "band_gap_eV": 0.0, "states_at_fermi_level_per_eV_per_atom": 0.59, "unenhanced_sommerfeld_coefficient_mJ_per_K2_per_mol_of_atoms": 1.4, "density_g_per_cm3": 6.78, "volume_Å3_per_atom": 21.2, "magnetic_order": "none", "formation_energy_with_spin_orbit_eV_per_atom": -0.712, "band_gap_with_spin_orbit_eV": 0.0, "states_at_fermi_level_with_spin_orbit_per_eV_per_atom": 0.6, "dimensions_of_bonding": 3, "is_polar": false, "nearest_neighbours_Å": {"Nb–Nb": 2.89, "Sc–Sb": 2.92}, "neighbours": {"Sc": "5 Sb (4 at 2.92 and 1 at 2.94 Å) and 4 Nb at 3.28 Å", "Nb": "4 Nb at 2.89 Å, 4 Sb at 2.94 Å and 4 Sc at 3.28 Å [cuboctahedron]", "Sb": "5 Sc (4 at 2.92 and 1 at 2.94 Å) and 4 Nb at 2.94 Å"}, "shortest_distances_of_other_pairs_Å": {"Sc–Sc": 3.82}, "lowest_mixture_of_other_formulas": [{"formula": "ScSb", "space_group": "Fm-3m", "share_of_atoms": 0.667, "formation_energy_eV_per_atom": -1.121, "structure_is_from": "the Materials Project"}, {"formula": "Nb", "share_of_atoms": 0.333}], "energy_above_that_mixture_meV_per_atom": 34}, "structure": {"cell": {"a": 4.083, "c": 15.259}, "sites": [["Sc", "4e", 0, 0, 0.1682], ["Nb", "4c", 0, 0.5, 0], ["Sb", "4e", 0, 0, 0.3611]], "relaxed_in": "r²SCAN", "before_relaxation": {"source": "a calculated one, made by putting other elements into a structure from the Materials Project or the Crystallography Open Database and relaxing it with the learned potential PET-OMat", "space_group": "I4/mmm", "cell": {"a": 4.087, "c": 15.358}, "sites": [["Sc", "4e", 0, 0, 0.1703], ["Nb", "4c", 0, 0.5, 0], ["Sb", "4e", 0, 0, 0.3617]]}}, "notes_on_the_results": {"notes": ["The formation energy is relative to hcp Sc (ferromagnetic in r²SCAN, unlike the real metal; the moments lower that metal by about 40 meV per Sc atom), bcc Nb and rhombohedral Sb.", "No lower state came from starting with parallel or opposed spins."]}, "run_times": {"relaxation_and_ground_state": ["r²SCAN single point, 12 runs: from 4 s (6 atoms, 243 k-points, spin-polarised, light settings) to 34 s (12 atoms, 144 k-points, spin-polarised, light settings) on 4 vCPUs, summing to 3.1 min.", "r²SCAN relaxation (6 atoms, 400 k-points, 5 steps): 15 s on 4 vCPUs (Intel Xeon 6975P-C).", "r²SCAN single point with band energies (6 atoms, 400 k-points, bands at 172 k-points): 17 s on 4 vCPUs (Intel Xeon 6975P-C).", "r²SCAN single point with density of states (6 atoms, 147 k-points, 1,176-point k-mesh for the density of states): 13 s on 4 vCPUs (Intel Xeon 6975P-C).", "r²SCAN+SOC single point with density of states (6 atoms, 147 k-points, 1,176-point k-mesh for the density of states): 46 s on 4 vCPUs (Intel Xeon Platinum 8124M).", "Together these used 18 vCPU-minutes."]}}